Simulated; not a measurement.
{"formula": "MoNi4Pd2", "space_group": "P1", "property": "magnetic ground state among collinear orders", "method": {"name": "r²SCAN", "program": "dft", "known_error": "On metals of V to Ni other than oxides and halides in our tests, it told rightly whether a magnet has a net moment or is an antiferromagnet in 82 of 96, made strong magnets' net moments 14% too large on average, and gave moments to 13 of 22 that have no magnetic order. Its competing phases and elements may have used any of our builds. Put on one zero, their energies agreed within 0.13 meV per atom in nine of ten, but about one magnetic run in fifty ended in another state."}, "notes": ["The moments are spins alone, and a site's is that within a sphere whose radius is about 0.4 of its atom's shortest bond.", "A label such as Mo1 counts that element's sites, in the structure's order.", "Moments that are too large can reverse the polarisation's sign, as they do in iron.", "In our tests r²SCAN made most magnetic metals' net moments too large, a few by over half. A weak moment can be several times too large, and even a large one may not be real."], "caution": "Some of these results are doubtful; see the notes after them.", "structure": {"cell": {"a": 5.221, "b": 5.797, "c": 6.859, "alpha": 114.87, "beta": 100.64, "gamma": 102.91}, "sites": [["Mo", "1a", 0, 0, 0], ["Mo", "1a", 0.3501, 0.8654, 0.5685], ["Ni", "1a", 0.1346, 0.1138, 0.4103], ["Ni", "1a", 0.2048, 0.7072, 0.1308], ["Ni", "1a", 0.2831, 0.2691, 0.8504], ["Ni", "1a", 0.4966, 0.9882, 0.983], ["Ni", "1a", 0.7238, 0.6946, 0.1267], ["Ni", "1a", 0.7844, 0.2639, 0.8593], ["Ni", "1a", 0.8765, 0.8669, 0.5753], ["Ni", "1a", 0.9325, 0.4317, 0.2697], ["Pd", "1a", 0.0714, 0.5553, 0.7035], ["Pd", "1a", 0.435, 0.4312, 0.2761], ["Pd", "1a", 0.5734, 0.5622, 0.7115], ["Pd", "1a", 0.6442, 0.1116, 0.4058]], "relaxed_in": "r²SCAN", "starting_structure": "a calculated one from the Alexandria database"}, "values": {"magnetic_order": "ferromagnetic", "kind_of_order_is_decided_in_this_method": false, "net_moment_μB_per_formula_unit": 1.01, "magnetisation_T": 0.14, "site_moments_μB": {"Mo1": 0.04, "Ni1": 0.04, "Ni2": 0.44, "Ni3": 0.1, "Ni4": 0.07, "Ni5": 0.62, "Ni6": 0.29, "Ni7": 0.1, "Ni8": 0.33, "Pd2": 0.04, "Pd4": 0.07}, "spin_polarisation_at_fermi_level_percent": -25, "list_of_orders": [{"order": "parallel spins", "energy_meV_per_magnetic_atom": 0}, {"order": "spins opposed in none of the Ni2–Ni5 pairs at 2.73 Å, all of the Ni5–Ni8 pairs at 3.80 Å and all of the Ni2–Ni6 pairs at 4.59 Å", "energy_meV_per_magnetic_atom": 0.6}, {"order": "spins opposed in none of the Ni2–Ni5 pairs at 2.73 Å, none of the Ni5–Ni8 pairs at 3.80 Å and all of the Ni2–Ni6 pairs at 4.59 Å", "energy_meV_per_magnetic_atom": 2.7}]}, "ground_state": {"method": "r²SCAN", "program": "dft", "energy_above_hull_meV_per_atom": 87}, "notes_on_the_results": {"notes": ["By their coarse meshes of k-points, the list's energies can be several meV off.", "The polarisation is averaged over about 0.1 eV, and is negative since it favours the minority spin.", "The magnetic order is undecided, since the lowest states are too close to rank with confidence. One of them has opposed spins and no net moment, and the values are for another. DFT often gives a metal weak moments that the real one lacks, so this one's may not be real.", "This is the lowest state found from 33 collinear starts. The list's distances and energies, per magnetic atom, are from rougher runs with fewer k-points, on the structure relaxed from parallel spins. With the two compared states relaxed and with the full k-points, the best other state lies 0.8 meV per magnetic atom higher. The list leaves out further states, from +3.4 up. The atoms that count as magnetic here are 3/8 of the Ni."]}}